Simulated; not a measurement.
{"formula": "Tl3Mg2SbTe6", "space_group": "C2/m", "property": "relaxed structure and formation energy", "method": {"name": "r²SCAN+rVV10", "program": "our DFT code"}, "notes": ["A learned potential took the relaxation's first steps, and DFT finished it. No distortion of lower symmetry was looked for, except any that an order of spins or orbitals brings, so the crystal may be unstable against one.", "The values with spin–orbit coupling rest on a further run, with no atom moved. All the others leave it out. In our tests on six compounds, our DFT code and VASP differed by 0.01 eV per atom on average in the coupling's effect on the formation energy.", "The hull is built from a list of measured and predicted phases of these elements, in the same method. Most of those were relaxed by a learned potential and then loosely by DFT, which in a few left the potential's cell as it was.", "Without spin–orbit coupling, which lowers free atoms of Tl, Pb, Bi and Po, the cohesive energy is too high.", "The states at the Fermi level are averaged over about 0.1 eV.", "A label such as Tl1 counts that element's sites, in the structure's order.", "Our list of phases has no other structure of this formula, so none was compared."], "values": {"formation_energy_eV_per_atom": -0.478, "energy_above_hull_meV_per_atom": 45, "cohesive_energy_eV_per_atom": 2.85, "band_gap_eV": 0.0, "states_at_fermi_level_per_eV_per_atom": 0.49, "unenhanced_sommerfeld_coefficient_mJ_per_K2_per_mol_of_atoms": 1.15, "density_g_per_cm3": 7.04, "volume_Å3_per_atom": 30.43, "magnetic_order": "none", "formation_energy_with_spin_orbit_eV_per_atom": -0.454, "band_gap_with_spin_orbit_eV": 0.0, "states_at_fermi_level_with_spin_orbit_per_eV_per_atom": 0.47, "dimensions_of_bonding": 3, "is_polar": false, "nearest_neighbours_Å": {"Mg–Te": 2.96, "Sb–Te": 3.04, "Tl–Te": 3.2}, "neighbours": {"Tl1": "6 Te (2 at 3.20 and 4 at 3.28 Å) [TlTe₆ octahedron, angles 83 to 97°]", "Tl2": "6 Te (2 at 3.25, 2 at 3.27 and 2 at 3.28 Å) [TlTe₆ octahedron, angles 83 to 98°]", "Mg": "6 Te (2 at 2.96, 2 at 2.97 and 2 at 2.99 Å) [MgTe₆ octahedron, angles 86 to 93°]", "Sb": "6 Te (4 at 3.04 and 2 at 3.05 Å) [SbTe₆ octahedron, angles 86 to 94°]", "Te1": "2 Mg at 2.99 Å, 1 Sb at 3.05 Å and 3 Tl (1 at 3.20 and 2 at 3.27 Å)", "Te2": "2 Mg at 2.96 and 2.97 Å, 1 Sb at 3.04 Å and 3 Tl (1 at 3.25 and 2 at 3.28 Å)"}, "lowest_mixture_of_other_formulas": [{"formula": "Tl9SbTe6", "space_group": "I4", "share_of_atoms": 0.333, "formation_energy_eV_per_atom": -0.333, "structure_is_from": "the Materials Project"}, {"formula": "MgTe2", "space_group": "Pa-3", "share_of_atoms": 0.25, "formation_energy_eV_per_atom": -0.716, "structure_is_from": "the Materials Project"}, {"formula": "TlSbTe2", "space_group": "R-3m", "share_of_atoms": 0.25, "formation_energy_eV_per_atom": -0.243, "structure_is_from": "the Materials Project"}, {"formula": "MgTe", "space_group": "P6_3mc", "share_of_atoms": 0.167, "formation_energy_eV_per_atom": -1.029, "structure_is_from": "the Materials Project"}], "energy_above_that_mixture_meV_per_atom": 45}, "structure": {"cell": {"a": 7.528, "b": 13.059, "c": 7.831, "beta": 108.43}, "sites": [["Tl", "2a", 0, 0, 0], ["Tl", "4g", 0, 0.3355, 0], ["Mg", "4h", 0, 0.168, 0.5], ["Sb", "2d", 0, 0.5, 0.5], ["Te", "4i", 0.2315, 0, 0.7211], ["Te", "8j", 0.2442, 0.3303, 0.7202]], "relaxed_in": "r²SCAN+rVV10", "before_relaxation": {"source": "a calculated one from the Alexandria database", "space_group": "C2/m", "cell": {"a": 7.618, "b": 13.22, "c": 7.946, "beta": 108.37}, "sites": [["Tl", "2a", 0, 0, 0], ["Tl", "4g", 0, 0.3358, 0], ["Mg", "4h", 0, 0.1683, 0.5], ["Sb", "2d", 0, 0.5, 0.5], ["Te", "4i", 0.2306, 0, 0.7173], ["Te", "8j", 0.2429, 0.3304, 0.7164]]}}, "notes_on_the_results": {"notes": ["Through its 6 Te, each Tl shares edges with 6 Tl, 4 Mg and 2 Sb, and corners with 4 Mg and 2 Sb. Through its 6 Te, Mg shares edges with 6 Tl, 3 Mg and 3 Sb, and corners with 6 Tl. Through its 6 Te, Sb shares edges with 6 Tl and 6 Mg, and corners with 6 Tl.", "The formation energy is relative to hcp Tl, hcp Mg, rhombohedral Sb and trigonal Te.", "No moments survive from a start with parallel spins."], "on_the_method": {"known_error": "On compounds with a large volume per atom in our tests, it missed measured formation enthalpies by 0.06 eV per atom and volumes by 1.7% on average. Its competing phases and elements may have used any of our builds. Put on one zero, their energies agreed within 0.13 meV per atom in nine of ten, but about one magnetic run in fifty ended in another state."}}, "run_times": {"relaxation_and_ground_state": ["The learned potential PET-MAD, first guess at the structure, which DFT may not use (12 atoms): 10 s on 4 vCPUs (Intel Xeon).", "Our DFT code, r²SCAN+rVV10 single point (12 atoms, 3×3×3 k-mesh, spin-polarised): 27 s on 4 vCPUs (Intel Xeon).", "Our DFT code, r²SCAN+rVV10 single point, 3 runs (12 atoms): from 7 s (100 k-points, light settings) to 18 s (100 k-points, spin-polarised, light settings) on 16 vCPUs (Intel Xeon), summing to 42 s.", "Our DFT code, r²SCAN+rVV10 relaxation (12 atoms, 108 k-points, 5 steps): 17 s on 16 vCPUs (Intel Xeon).", "Our DFT code, r²SCAN+rVV10 single point with band energies (12 atoms, 135 k-points, bands at 186 k-points): 23 s on 16 vCPUs (Intel Xeon).", "Our DFT code, r²SCAN+rVV10 single point with density of states (12 atoms, 4×4×4 k-mesh, 8×8×8 k-mesh for the density of states): 24 s on 16 vCPUs (Intel Xeon).", "Our DFT code, r²SCAN+rVV10+SOC single point with density of states (12 atoms, 4×4×4 k-mesh, 8×8×8 k-mesh for the density of states): 30 s on 16 vCPUs (AMD EPYC).", "Together these used 39 vCPU-minutes."]}}